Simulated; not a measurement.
{"formula": "Mg3Ni3MnO8", "space_group": "R-3m", "property": "magnetic ground state among collinear orders", "method": {"name": "r²SCAN+U (U = 2.4 eV on Ni and 1.7 eV on Mn)", "program": "dft", "known_error": "On oxides and halides with a U in our tests, it told rightly whether a magnet has a net moment or is an antiferromagnet in 158 of 184, missed measured ordered moments by 0.3 μB on average, and gave an order to 10 of 11 that really have none. Its competing phases and elements may have used any of our builds. Put on one zero, their energies agreed within 0.13 meV per atom in nine of ten, but about one magnetic run in fifty ended in another state."}, "notes": ["The moments are spins alone, and a site's is that within a sphere whose radius is about 0.4 of its atom's shortest bond.", "A label such as O1 counts that element's sites, in the structure's order.", "In our tests on oxides, the gap in r²SCAN with a U missed measured ones by 0.5 eV on average, and was about as often too wide as too narrow."], "caution": "Some of these results are doubtful; see the notes after them.", "structure": {"cell": {"a": 5.91, "c": 14.446}, "sites": [["Mg", "9d", 0.5, 0, 0.5], ["Ni", "9e", 0.5, 0, 0], ["Mn", "3a", 0, 0, 0], ["O", "6c", 0, 0, 0.249], ["O", "18h", 0.1519, 0.8481, 0.0766]], "relaxed_in": "r²SCAN+U (U = 2.4 eV on Ni and 1.7 eV on Mn)", "starting_structure": "a calculated one from the Alexandria database"}, "values": {"magnetic_order": "antiferromagnetic", "kind_of_order_is_decided_in_this_method": true, "net_moment_μB_per_formula_unit": 0.0, "site_moments_μB": {"Ni": [1.7, -1.7], "Mn": [2.66, -2.66], "O1": [0.12, -0.12], "O2": [0.09, -0.09]}, "list_of_orders": [{"order": "the ground state's order (spins opposed in none of the Ni–Ni pairs at 2.95 Å, all of the Mn–Ni pairs at 2.95 Å and half of the Ni–Ni pairs at 5.12 Å)", "energy_meV_per_magnetic_atom": -12.0}, {"order": "Mn opposed to Ni (spins opposed in none of the Ni–Ni pairs at 2.95 Å, all of the Mn–Ni pairs at 2.95 Å and none of the Ni–Ni pairs at 5.12 Å)", "energy_meV_per_magnetic_atom": -11.2}, {"order": "spins opposed in 2/3 of the Ni–Ni pairs at 2.95 Å, 2/3 of the Mn–Ni pairs at 2.95 Å and half of the Ni–Ni pairs at 5.12 Å", "energy_meV_per_magnetic_atom": -5.3}, {"order": "parallel spins", "energy_meV_per_magnetic_atom": 0}]}, "ground_state": {"method": "r²SCAN+U", "program": "dft", "energy_above_hull_meV_per_atom": 8}, "notes_on_the_results": {"notes": ["By their coarse meshes of k-points, the list's energies can be several meV off.", "Spins are opposed in all of the Mn–Ni pairs at 2.95 Å and in none of the Ni–Ni pairs at 2.95 Å.", "This is the lowest state found from ten collinear starts. The list's distances and energies, per Ni or Mn atom, are from rougher runs with fewer k-points, on the structure relaxed from parallel spins. With the two compared states relaxed and with the full k-points, this state lies 12.2 meV per Ni or Mn atom below parallel spins. The list leaves out further states, from −2.8 up."]}}